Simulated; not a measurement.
{"formula": "Ta3NbV4O20", "space_group": "Pm", "property": "band gap under pressure", "method": {"name": "r²SCAN, from cells of slightly less and more volume with the shape and atoms relaxed, at 0 K", "program": "dft", "known_error": "In our tests of r²SCAN on nine mostly stiff crystals without moments, the gap's dE/d ln V was on average 1.0 eV from the measured one and its dE/dP 7 meV per GPa, though a soft crystal's error per GPa can be many times that."}, "notes": ["The slopes leave out spin–orbit coupling, which can change them.", "The remaining notes are on the crystal's structure and ground state.", "In our tests on thirteen oxides of pentavalent V, the gap in r²SCAN was from 13% narrower than the measured one to 30% wider, and more often wider."], "caution": "Some of these results are doubtful; see the notes after them.", "structure": {"cell": {"a": 6.975, "b": 5.552, "c": 11.898, "beta": 90.06}, "sites": [["Ta", "1a", 0, 0, 0], ["Ta", "1a", 0.1834, 0, 0.5006], ["Ta", "1b", 0.498, 0.5, 0.6179], ["Nb", "1b", 0.6863, 0.5, 0.1178], ["V", "1a", 0.3704, 0, 0.2138], ["V", "1a", 0.8108, 0, 0.7136], ["V", "1b", 0.3107, 0.5, 0.9049], ["V", "1b", 0.8698, 0.5, 0.4054], ["O", "1a", 0.0179, 0, 0.6369], ["O", "1a", 0.1627, 0, 0.1357], ["O", "1a", 0.3119, 0, 0.3552], ["O", "1a", 0.8668, 0, 0.8549], ["O", "1b", 0.3692, 0.5, 0.7643], ["O", "1b", 0.5161, 0.5, 0.9826], ["O", "1b", 0.6619, 0.5, 0.4818], ["O", "1b", 0.8139, 0.5, 0.264], ["O", "2c", 0.1815, 0.2503, 0.9351], ["O", "2c", 0.3401, 0.2501, 0.5598], ["O", "2c", 0.4982, 0.2486, 0.1834], ["O", "2c", 0.6828, 0.2496, 0.6825], ["O", "2c", 0.84, 0.2501, 0.0591], ["O", "2c", 0.9975, 0.2505, 0.4365]], "relaxed_in": "r²SCAN", "starting_structure": "a calculated one from the Materials Project"}, "values": {"gap_slope_with_pressure_meV_per_GPa": 6.1, "gap_slope_with_log_volume_eV": -0.74, "least_direct_gap_slope_with_log_volume_eV": -0.23, "hydrostatic_bulk_modulus_GPa": 121}, "ground_state": {"method": "r²SCAN", "program": "dft", "energy_above_hull_meV_per_atom": 0, "band_gap_eV": 2.49, "band_gap_with_spin_orbit_eV": 2.48, "magnetic_order": "none"}, "notes_on_the_results": {"notes": ["With 2% less and more volume (steps of 0.02 in ln V), and the shape and atoms relaxed, the pressure changes by +2.37 and −2.47 GPa, which is a bulk modulus of 121 GPa. Each 1% of volume changes a by 0.42%, b by 0.27% and c by 0.31%, and the angles too.", "The r²SCAN gap changes by +11 meV when squeezed and by −18 meV when stretched, so dE/d ln V is −0.74 eV and dE/dP is 6.1 meV per GPa. The two sides differ, so that slope is rough.", "The least direct gap changes by +2 meV when squeezed and by −7 meV when stretched, so its dE/d ln V is −0.23 eV and its dE/dP is 1.9 meV per GPa. The two sides differ, so that slope is rough.", "Its elastic constants didn't settle whether the structure is mechanically stable, and these results are for it with its symmetry kept.", "A slope of under 1 eV in the volume is within the method's error, so even its sign is unsure."]}, "run_times": {"this_property": ["r²SCAN relaxation in a fixed cell, 9 runs (28 atoms, 80 k-points): from 40 s (5 steps) to 88 s (9 steps) on 16 vCPUs (AMD EPYC), summing to 11 min.", "r²SCAN single point with band energies, 3 runs (28 atoms, 24 k-points, bands at 32 k-points): 17 to 18 s each on 16 vCPUs (AMD EPYC), summing to 52 s.", "Together these used 3.0 vCPU-hours."]}}